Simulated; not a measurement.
{"reaction": "[Zr(OH)₂(H₂O)₆]²⁺ + C₂H₈O₇P₂ ⇌ [Zr(C₂H₆O₇P₂)(H₂O)₆]²⁺ + 2 H₂O", "what": "Exchange of hydroxide, oxide or water for C₂H₈O₇P₂, to give Zr(IV) with 1 × 1-hydroxyethane-1,1-diphosphonate, at a net charge of +2", "ligand": {"name": "1-hydroxyethane-1,1-diphosphonate", "as_a_neutral_molecule": "C₂H₈O₇P₂", "SMILES_without_its_movable_protons,_and_with_its_donors_numbered": "[O-:1]P([O-:2])(=[O:3])C(C)([O-:7])P([O-:4])([O-:5])=[O:6]"}, "about": "An equilibrium in water at 25 °C and infinite dilution, of the sort that decides what wet etches, cleans and polishes dissolve and keep in solution. A complex here has one central atom, and is given in its lowest form found, with whatever number of bound waters that has. Ions and ligands are crossed to fill series, so many of these species would really precipitate, polymerise or react further, or form too slowly to be seen, and none of that is considered.", "series": ["Exchange of hydroxide, oxide or water for C₂H₈O₇P₂, to give M(IV) with 1 × 1-hydroxyethane-1,1-diphosphonate, at a net charge of +2", "Exchange of hydroxide, oxide or water for L, with a charge of 0, to give Zr(IV) with 1 × L, at a net charge of +2", "Exchange of hydroxide, oxide or water for C₂H₈O₇P₂, to give Zr(IV) with n × 1-hydroxyethane-1,1-diphosphonate, at a net charge of +2", "Exchange of hydroxide, oxide or water for C₂H₈O₇P₂, to give Zr(IV) with 1 × 1-hydroxyethane-1,1-diphosphonate, at a net charge of q"], "method": {"solvent": "There are two models of the water, both inside a continuum. The fuller one gives each solute 12 explicit outer waters, beyond any that are bound to its centre. The other has no outer waters. The continuum has no hydrogen bonds, and hydrates small or highly charged ions too weakly, so without outer waters a reaction that neutralises charge is often too favourable by many powers of ten.", "structures": "The learned potential OrbMol-v2, with a cheap continuum and corrections from DFT, searched the number of bound waters, the donors, the protons' places, the shape and the conformation. The lowest forms were then relaxed in B3LYP-D4 by PySCF, in C-PCM water with SMD's radii, with def2-SVP on H to F, def2-TZVP on heavier atoms (less the main groups' f functions), and diffuse functions on N, chalcogens and halogens. They were ranked by their free energy in ωB97M-V, the main method, less 8 kJ/mol for each bound water, which is our estimate of its gain from outer waters. The lowest was given outer waters, as were any close second and any likely form with one or two more bound waters, which may last only among outer ones. The lowest of those was then taken, by that method and the potential's vibrations, or by DFT's own where those were in doubt. It's used in every method. The model with no outer waters uses the form from which that cluster was begun, which needn't be its own lowest. Except under its clusters, a species is described below as it is with no outer waters.", "outer_waters": "The learned potential searched about 250 arrangements of the outer waters on that form, and B3LYP-D4 relaxed the whole of the likeliest cluster in which the solute keeps its protons and ligands. Its vibrations are from one-sided differences of DFT's forces, less the potential's estimate of their anharmonic error. A solute X has the chemical potential of X(H₂O)₁₂, less that of (H₂O)₁₂ at a twelfth of the liquid's concentration. One minimum so stands for the liquid's many arrangements. Bound waters may come off as it relaxes, which leaves more than 12 outer ones, and those further ones are subtracted at water's own chemical potential. The solute's conformation isn't searched again among the waters, so it may keep an inner hydrogen bond that they would really open. A free ligand, or an ion with only water's ligands, usually has the mean of two or three independent searches. Any CCSD(T) value with outer waters is ωB97M-V's, plus what CCSD(T) changes in the reaction without them, in which each proton is for this counted as H₃O⁺ less H₂O. There is none if a species has another form among the waters.", "free_energies": "All methods share the terms for nuclear motion: a rigid rotor with B3LYP-D4's unscaled harmonic vibrations, from differences of its forces, with Grimme's free-rotor entropy for modes under about 100 cm⁻¹. Small imaginary wavenumbers, which waters' nearly free turns often give, count as real. The terms include the spin's multiplicity and the symmetry number, which for a complex and its clusters is that of its donors on the nearest ideal polyhedron, halved if it's chiral and its ligand isn't. A linear complex has the whole molecule's, if that is larger. Other forms, conformers and orbital degeneracy aren't counted. Solutes are at 1 mol/L, and water is the pure liquid.", "stand_ins": "So it searched again, with a closed-shell element standing in for the centre, for the outer waters of [Zr(OH)₂(H₂O)₆]²⁺, and for the outer waters of [Zr(C₂H₆O₇P₂)(H₂O)₆]²⁺. DFT relaxed both results with the real element, and the second was taken if it was clearly lower or a new form.", "open_forms": "Where one of the free ligand's lowest forms was closed by a hydrogen bond from an acidic OH, its open conformers were searched too, and the lowest was also given outer waters, unless it lay far higher.", "energies": "Final energies are single points by PySCF, in the def2-TZVPD basis with density fitting, in SMD's continuum of water at 25 °C, with SMD18's radii for Br and I and at least 2 Å for each metal. Elements past Kr have def2's scalar-relativistic core potentials, and there is no other relativity, no spin–orbit coupling and no counterpoise correction. The second continuum is C-PCM, with 1.2 times the van der Waals radii (1.32 Å for H, and at least 2.4 Å for metals) and no surface tensions. The values in a vacuum are on the same structures. There most ions with two or more negative charges don't bind their last electrons, which only the basis holds in. ", "water": "With outer waters, a water molecule's chemical potential is the step from (H₂O)₁₂ to (H₂O)₁₃, by the means of about 16 searches of each. Without them, it's that of one molecule in the continuum, at 55.34 mol/L.", "properties": "Charges, spins and Wiberg's bond orders are of ωB97M-V's orbitals in SMD, in intrinsic atomic orbitals that are built on the free atoms' Hartree–Fock orbitals. The frontier levels are that calculation's too, where the lowest empty one is often a diffuse state, and the dipole is about the centre of mass.", "tests": "Of 464 species that were searched again with twice the starts, 13 came out over 14 kJ/mol lower with outer waters, which is 2.5 powers of ten in a constant, and 13 as much higher. The largest fall was 25 kJ/mol. Of 925 searches of outer waters on ions that had several, 1 ended over 25 kJ/mol above their middle one, or the lower of two. Such a stray is left out, but wouldn't be noticed in a complex with a ligand, which nearly always has only one. In 189 reactions with no outer waters, ωB97M-V/def2-QZVPPD was 2.9 kJ/mol from the main method on average (4.2% of their free energies' mean size). In 189 reactions with no outer waters, ωB97M-V by Psi4 was 0.9 kJ/mol from the main method on average (1.3% of their free energies' mean size).", "runs": "The runs below include those on rival forms, whose warnings needn't apply to the forms that are used."}, "results": [{"model": "with 12 outer waters", "equation": "[Zr(OH)₂(H₂O)₆]²⁺ + C₂H₈O₇P₂ ⇌ [Zr(C₂H₆O₇P₂)(H₂O)₆]²⁺ + 2 H₂O", "known_error": "We found too few measured constants of this sort to check it. As a rough guide, this is the check of our binding constants. Against 553 binding constants that were measured, or follow from measured constants, ωB97M-V's values with 12 outer waters were 2.5 powers of ten off on average (50% of their mean size), with a mean error of +1.8.", "scatter": "Independent searches of one solute's outer waters scatter by about 6 kJ/mol, which here is a standard deviation of about 1.4 in the value.", "log₁₀ K of exchange": {"ωB97M-V": 7.1, "PBE0-D3(BJ)": 8.2, "r²SCAN-D4": 4.9}, "agreement": "The 3 methods agree in sign, and span 3.3, or 46% of ωB97M-V's value. They share the structures and the model of the water, whose errors aren't in that spread."}, {"model": "with no outer waters", "equation": "[Zr(OH)₂(H₂O)₆]²⁺ + C₂H₈O₇P₂ ⇌ [Zr(C₂H₆O₇P₂)(H₂O)₆]²⁺ + 2 H₂O", "known_error": "We found too few measured constants of this sort to check it. As a rough guide, this is the check of our binding constants. Against 553 binding constants that were measured, or follow from measured constants, ωB97M-V's values with no outer waters were 9.3 powers of ten off on average (185% of their mean size), with a mean error of +9.3.", "log₁₀ K of exchange": {"ωB97M-V": 16.2, "PBE0-D3(BJ)": 16.7, "r²SCAN-D4": 14.6, "LC-ωPBE-D3(BJ)": 18.5}, "agreement": "The 4 methods agree in sign, and span 3.9, or 24% of ωB97M-V's value. They share the structures and the model of the water, whose errors aren't in that spread.", "in_another_continuum": {"ωB97M-V in C-PCM": 13.2}}], "free_energy's_parts_kJ_per_mol": {"ωB97M-V energy in a vacuum": -28.1, "ωB97M-V SMD solvation": -78.2, "B3LYP-D4 nuclear motion, with spin and symmetry": 13.9, "total with no outer waters": -92.5, "ωB97M-V change to the model with outer waters": 52.2, "total with 12 outer waters": -40.3}, "species": [{"species": "[Zr(OH)₂(H₂O)₆]²⁺", "spin": "singlet", "coordination_number": 8, "shape": "dodecahedral", "bonds_to_the_centre": [{"donor": "OH", "B3LYP-D4_lengths_Å": [1.996, 2.001], "ωB97M-V_bond_orders": [0.89, 0.87]}, {"donor": "H₂O", "B3LYP-D4_lengths_Å": [2.3, 2.323, 2.332, 2.338, 2.381, 2.392], "ωB97M-V_bond_orders": [0.33, 0.32, 0.32, 0.32, 0.28, 0.27]}], "ωB97M-V_charges_e": {"Zr": 1.77, "H₂O, on average": 0.18, "OH, on average": -0.44}, "most_positive_proton": {"on": "O", "ωB97M-V_charge_e": 0.444, "B3LYP-D4_bond_length_Å": 0.972}, "ωB97M-V_levels_eV": {"highest filled": -11.054, "lowest empty": 0.344}, "ωB97M-V_dipole_D": 14.17, "ωB97M-V_SMD_solvation_energy_kJ_per_mol": -979.8, "B3LYP-D4_zero_point_energy_kJ_per_mol": 458.8, "symmetry_number": 1.0, "searched": {"relaxations by the learned potential": 264, "constitutions ranked by DFT": 17, "forms that DFT began to relax": 6}, "other_forms": [{"form": "[Zr(OH)₂(H₂O)₅]²⁺", "spin": "singlet", "shape": "pentagonal bipyramidal", "donors": {"H₂O": 5, "OH": 2}, "free_energy_above_it_with_no_outer_waters_kJ_per_mol": {"ωB97M-V": -6.2, "PBE0-D3(BJ)": -12.3, "r²SCAN-D4": -5.9, "LC-ωPBE-D3(BJ)": -12.0}}, {"form": "[Zr(OH)₂(H₂O)₄]²⁺", "spin": "singlet", "shape": "octahedral", "donors": {"H₂O": 4, "OH": 2}, "free_energy_above_it_with_no_outer_waters_kJ_per_mol": {"ωB97M-V": -8.0, "PBE0-D3(BJ)": -19.2, "r²SCAN-D4": -4.3, "LC-ωPBE-D3(BJ)": -20.5}}], "forms_compared_with_outer_waters": {"about": "Each is from its own search, and as DFT left it. Their free energies are by ωB97M-V and the learned potential's vibrations, and are unsure by about 10 kJ/mol. ", "forms": [{"form": "[Zr(OH)₂(H₂O)₆]²⁺", "spin": "singlet", "shape": "dodecahedral", "donors": {"H₂O": 6, "OH": 2}, "free_energy_kJ_per_mol": 0}, {"form": "[Zr(OH)₂(H₂O)₅]²⁺", "spin": "singlet", "shape": "capped trigonal prismatic", "donors": {"H₂O": 5, "OH": 2}, "free_energy_kJ_per_mol": 5}]}, "its_clusters_with_outer_waters": [{"hydrogen_bonds_given_to_the_outer_waters": 10, "hydrogen_bonds_taken_from_them": 3, "ωB97M-V_charge_on_them_e": 0.53, "B3LYP-D4_bonds_to_the_centre_Å": {"OH": [2.053, 2.084], "H₂O": [2.242, 2.257, 2.299, 2.326, 2.329, 2.366]}, "ωB97M-V_chemical_potential_less_that_with_no_outer_waters_kJ_per_mol": -45.2}, {"hydrogen_bonds_given_to_the_outer_waters": 12, "hydrogen_bonds_taken_from_them": 3, "ωB97M-V_charge_on_them_e": 0.61, "B3LYP-D4_bonds_to_the_centre_Å": {"OH": [2.061, 2.082], "H₂O": [2.25, 2.255, 2.301, 2.322, 2.337, 2.343]}, "ωB97M-V_chemical_potential_less_that_with_no_outer_waters_kJ_per_mol": -49.7}]}, {"species": "C₂H₈O₇P₂", "spin": "singlet", "the_ligands'_movable_protons_are_on": {"phosphoryl O": 4, "alcohol O": 1}, "conformation": "closed by a hydrogen bond from an acidic OH to another of its oxygens", "most_positive_proton": {"on": "O", "ωB97M-V_charge_e": 0.451, "B3LYP-D4_bond_length_Å": 0.976}, "ωB97M-V_most_negative_donor's_charge_e": -1.05, "ωB97M-V_levels_eV": {"highest filled": -10.23, "lowest empty": 0.71}, "ωB97M-V_dipole_D": 6.48, "ωB97M-V_SMD_solvation_energy_kJ_per_mol": -87.7, "B3LYP-D4_zero_point_energy_kJ_per_mol": 336.8, "symmetry_number": 1, "searched": {"relaxations by the learned potential": 528, "constitutions ranked by DFT": 3, "forms that DFT began to relax": 8}, "other_forms": [{"form": "C₂H₈O₇P₂", "spin": "singlet", "the_ligands'_movable_protons_are_on": {"phosphoryl O": 4, "alcohol O": 1}, "free_energy_above_it_with_no_outer_waters_kJ_per_mol": {"ωB97M-V": 6.8, "PBE0-D3(BJ)": 8.3, "r²SCAN-D4": 8.7, "LC-ωPBE-D3(BJ)": 6.3}}], "its_clusters_with_outer_waters": [{"hydrogen_bonds_given_to_the_outer_waters": 4, "hydrogen_bonds_taken_from_them": 5, "ωB97M-V_charge_on_them_e": 0.27, "ωB97M-V_chemical_potential_less_that_with_no_outer_waters_kJ_per_mol": -46.1}, {"hydrogen_bonds_given_to_the_outer_waters": 4, "hydrogen_bonds_taken_from_them": 6, "ωB97M-V_charge_on_them_e": 0.22, "ωB97M-V_chemical_potential_less_that_with_no_outer_waters_kJ_per_mol": -39.7}, {"hydrogen_bonds_given_to_the_outer_waters": 5, "hydrogen_bonds_taken_from_them": 7, "ωB97M-V_charge_on_them_e": 0.28, "ωB97M-V_chemical_potential_less_that_with_no_outer_waters_kJ_per_mol": -45.6}]}, {"species": "[Zr(C₂H₆O₇P₂)(H₂O)₆]²⁺", "spin": "singlet", "coordination_number": 8, "shape": "square antiprismatic", "bonds_to_the_centre": [{"donor": "phosphoryl O of C₂H₆O₇P₂", "B3LYP-D4_lengths_Å": [2.065, 2.11], "ωB97M-V_bond_orders": [0.65, 0.59]}, {"donor": "H₂O", "B3LYP-D4_lengths_Å": [2.252, 2.272, 2.272, 2.282, 2.286, 2.287], "ωB97M-V_bond_orders": [0.39, 0.38, 0.38, 0.36, 0.35, 0.35]}], "ωB97M-V_charges_e": {"Zr": 1.83, "C₂H₆O₇P₂": -1.04, "H₂O, on average": 0.2}, "the_ligands'_movable_protons_are_on": {"phosphoryl O": 2, "alcohol O": 1}, "most_positive_proton": {"on": "O", "ωB97M-V_charge_e": 0.449, "B3LYP-D4_bond_length_Å": 0.972}, "ωB97M-V_levels_eV": {"highest filled": -10.354, "lowest empty": 0.335}, "ωB97M-V_dipole_D": 32.96, "ωB97M-V_SMD_solvation_energy_kJ_per_mol": -1084.1, "B3LYP-D4_zero_point_energy_kJ_per_mol": 684.3, "symmetry_number": 1.0, "searched": {"relaxations by the learned potential": 308, "constitutions ranked by DFT": 32, "forms that DFT began to relax": 9}, "B3LYP-D4_harmonic_wavenumbers_cm⁻¹": "58 64 81 108 110 136 143 149 160 164 174 178 187 187 195 201 211 214 219 238 243 247 250 253 259 260 268 284 288 295 300 313 315 322 325 334 347 356 367 385 402 405 425 431 442 456 460 468 513 540 543 589 608 626 636 645 655 738 785 786 853 876 886 925 936 948 979 1025 1086 1096 1117 1134 1173 1233 1308 1387 1435 1444 1561 1569 1590 1600 1620 1634 3044 3133 3150 3308 3368 3470 3722 3723 3728 3733 3735 3743 3770 3772 3802 3809 3816 3818", "B3LYP-D4_atoms_Å": "Zr 0.000 0.000 0.000; O -0.916 -1.050 -1.584; P -0.348 -1.649 -2.882; O -1.547 -2.229 -3.739; O 0.675 -2.720 -2.655; C 0.414 -0.244 -3.812; C 0.744 -0.626 -5.254; O -0.447 0.902 -3.753; P 1.934 0.253 -2.872; O 1.446 0.418 -1.414; O 2.623 1.429 -3.445; O 2.877 -1.026 -2.932; H 1.372 -1.526 -5.290; H 1.275 0.199 -5.749; H -0.188 -0.829 -5.803; O -2.251 -0.027 0.405; O 1.980 0.253 1.115; O 0.942 -2.068 -0.002; O -0.281 1.774 1.359; O -0.875 1.712 -1.211; O -0.211 -0.949 2.065; H -2.332 -1.659 -3.831; H -1.191 0.793 -4.368; H 2.385 -1.862 -2.751; H -2.613 -0.189 1.292; H -2.773 -0.556 -0.221; H 2.006 0.395 2.075; H 2.636 0.846 0.712; H 1.824 -2.131 0.402; H 0.987 -2.510 -0.886; H 0.053 1.762 2.272; H -1.127 2.254 1.371; H -0.844 1.523 -2.186; H -1.791 1.956 -0.999; H -0.346 -1.911 2.111; H -0.785 -0.544 2.737", "its_clusters_with_outer_waters": [{"hydrogen_bonds_given_to_the_outer_waters": 10, "hydrogen_bonds_taken_from_them": 4, "ωB97M-V_charge_on_them_e": 0.7, "B3LYP-D4_bonds_to_the_centre_Å": {"phosphoryl O of C₂H₆O₇P₂": [2.106, 2.121], "H₂O": [2.244, 2.249, 2.254, 2.263, 2.298, 2.318]}, "ωB97M-V_chemical_potential_less_that_with_no_outer_waters_kJ_per_mol": -57.1}], "the_first_cluster's_B3LYP-D4_atoms_Å": "Zr 0.000 0.000 0.000; O -0.817 -1.070 -1.639; P -0.207 -1.580 -2.960; O -1.353 -2.178 -3.837; O 0.960 -2.511 -2.755; C 0.416 -0.093 -3.865; C 0.757 -0.398 -5.322; O -0.535 0.980 -3.768; P 1.890 0.502 -2.913; O 1.441 0.511 -1.447; O 2.416 1.800 -3.415; O 2.976 -0.645 -3.108; H 1.449 -1.248 -5.399; H 1.220 0.481 -5.794; H -0.164 -0.649 -5.870; O -2.271 -0.262 0.385; O 1.885 0.530 1.096; O 1.136 -1.955 -0.095; O -0.472 1.686 1.412; O -0.913 1.730 -1.206; O -0.189 -1.113 1.951; H -2.248 -2.419 -3.371; H -1.319 0.776 -4.305; H 2.570 -1.532 -2.947; H -2.543 -0.058 1.296; H -2.608 -1.194 0.209; H 1.788 0.635 2.065; H 2.344 1.366 0.768; H 1.937 -2.108 0.498; H 1.323 -2.280 -1.008; H 0.081 1.680 2.223; H -1.389 1.912 1.736; H -0.875 1.524 -2.176; H -1.860 1.948 -1.032; H -0.457 -2.056 1.854; H -0.735 -0.719 2.683; O 3.122 -2.457 1.540; H 2.964 -2.013 2.411; H 3.975 -2.114 1.231; O -2.739 2.176 2.709; H -2.643 2.994 3.221; H -3.633 2.237 2.272; O 2.701 -1.277 3.986; H 2.263 -1.890 4.597; H 2.129 -0.480 3.971; O 1.080 1.067 3.721; H 1.373 1.789 4.297; H 0.212 0.758 4.070; O -0.774 -3.644 1.049; H -0.553 -4.515 1.412; H -0.026 -3.384 0.472; O 1.269 3.677 -1.623; H 1.671 3.143 -2.343; H 0.461 3.177 -1.395; O -5.064 2.425 1.380; H -4.695 2.211 0.490; H -5.733 1.745 1.550; O 3.033 2.736 0.251; H 2.397 3.153 -0.386; H 3.146 3.381 0.965; O -1.477 0.093 3.957; H -2.079 0.794 3.608; H -1.964 -0.384 4.646; O -3.080 -2.736 -0.031; H -2.295 -3.218 0.335; H -3.836 -3.004 0.514; O -3.534 -2.821 -2.719; H -3.395 -2.817 -1.738; H -4.226 -2.162 -2.886; O -3.646 1.766 -0.874; H -3.374 0.878 -0.554; H -4.071 1.621 -1.734"}], "run_times": ["a search by a learned potential (OrbMol-v2, with a cheap continuum), with single points by B3LYP-D4 in C-PCM water in PySCF, 2 runs (3 to 26 atoms): 18 to 331 s each on 8 vCPUs (AMD EPYC).", "relaxation of the likeliest forms by B3LYP-D4 in C-PCM water, in PySCF, 4 runs (19 to 26 atoms): 245 to 623 s each on 8 vCPUs (AMD EPYC, Intel Xeon).", "a search by a learned potential (OrbMol-v2, with a cheap continuum), with single points and forces by B3LYP-D4 in C-PCM water in PySCF (26 atoms): 395 s on 8 vCPUs (AMD EPYC).", "relaxation of the likeliest forms by B3LYP-D4 in C-PCM water, in PySCF (3 atoms): 17 s on 4 vCPUs (AMD EPYC).", "vibrations by B3LYP-D4 in C-PCM water, in PySCF (3 atoms): 5 s on 4 vCPUs (AMD EPYC).", "def2-TZVPD single points in PySCF, in four functionals in SMD water, and in ωB97M-V also in C-PCM and a vacuum, 10 runs (3 to 23 atoms): 11 to 775 s each on 4 vCPUs (AMD EPYC, Intel Xeon).", "vibrations by B3LYP-D4 in C-PCM water, in PySCF, 6 runs (17 to 23 atoms): 236 to 570 s each on 16 vCPUs (AMD EPYC, Intel Xeon).", "a search of outer waters by a learned potential (OrbMol-v2, with a cheap continuum), 11 runs (55 to 72 atoms): 570 to 1,239 s each on 32 vCPUs (AMD EPYC, Intel Xeon).", "relaxation with outer waters by B3LYP-D4 in C-PCM water, in PySCF, 14 runs (55 to 59 atoms): 647 to 1,920 s each on 16 vCPUs (AMD EPYC, Intel Xeon).", "a search of outer waters by a learned potential (OrbMol-v2, with a cheap continuum), with a closed-shell stand-in for the centre, 5 runs (56 to 72 atoms): 1,024 to 2,774 s each on 32 vCPUs (AMD EPYC, Intel Xeon).", "def2-TZVPD single points in PySCF, in three functionals in SMD water, 8 runs (55 to 59 atoms): 689 to 1,316 s each on 32 vCPUs (AMD EPYC, Intel Xeon).", "def2-TZVPD single points in PySCF, in three functionals in SMD water, 2 runs (56 atoms): 1,069 to 1,164 s each on 16 vCPUs (AMD EPYC).", "vibrations with outer waters by B3LYP-D4 in C-PCM water, in PySCF, 21 runs (55 to 72 atoms): 1,517 to 5,019 s each on 32 vCPUs (AMD EPYC, Intel Xeon).", "a search by a learned potential (OrbMol-v2, with a cheap continuum), with single points by B3LYP-D4 in C-PCM water in PySCF (19 atoms): 160 s on 16 vCPUs (AMD EPYC).", "a search by a learned potential (OrbMol-v2, with a cheap continuum), with single points and forces by B3LYP-D4 in C-PCM water in PySCF, 2 runs (19 to 39 atoms): 192 to 1,733 s each on 16 vCPUs (AMD EPYC).", "relaxation of the likeliest forms by B3LYP-D4 in C-PCM water, in PySCF (39 atoms): 1,799 s on 16 vCPUs (AMD EPYC).", "def2-TZVPD single points in PySCF, in four functionals in SMD water, and in ωB97M-V also in C-PCM and a vacuum, 4 runs (36 atoms): 921 to 1,139 s each on 16 vCPUs (AMD EPYC, Intel Xeon).", "vibrations by B3LYP-D4 in C-PCM water, in PySCF, 2 runs (36 atoms): 1,327 to 1,820 s each on 32 vCPUs (AMD EPYC, Intel Xeon).", "relaxation with outer waters by B3LYP-D4 in C-PCM water, in PySCF, 2 runs (72 atoms): 1,404 to 2,064 s each on 32 vCPUs (AMD EPYC).", "def2-TZVPD single points in PySCF, in three functionals in SMD water (72 atoms): 2,156 s on 60 vCPUs (AMD EPYC)."]}